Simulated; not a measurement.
{"formula": "Ca3Rh4Sn13", "space_group": "Pm-3n", "property": "Mössbauer parameters", "of": {"nucleus": "119Sn"}, "method": {"name": "r²SCAN", "program": "dft", "known_error": "In our tests its isomer shifts missed 27 measured ones by 0.12 mm/s on average, and its splittings were typically a quarter off, and too large for tin(II)."}, "notes": ["The parameters are for atoms at rest. Velocities are for the γ ray of 23.87 keV. The splitting has the sign of eQVzz, for the excited level's tabulated quadrupole moment Q of −132 mb (Stone, IAEA, INDC(NDS)-0833, 2021). A site's number counts its element's sites in the structure's order.", "The isomer shift is against CaSnO₃ or SnO₂, from the density at the nucleus by a straight line that is fitted to the measured shifts of 27 sites. How well it ranks similar crystals hasn't been tested.", "Spin–orbit coupling is left out, which can move the gradients at and beside Sn. In our tests it moved some heavy elements' by next to nothing, and Bi's in Bi₂Se₃ by over half."], "structure": {"cell": {"a": 9.75}, "sites": [["Ca", "6c", 0.25, 0, 0.5], ["Rh", "8e", 0.25, 0.25, 0.25], ["Sn", "2a", 0, 0, 0], ["Sn", "24k", 0, 0.1536, 0.3042]], "relaxed_in": "r²SCAN", "starting_structure": "a calculated one from the Materials Project"}, "values": {"sites": {"Sn1": {"isomer_shift_mm_per_s": 2.72, "quadrupole_splitting_mm_per_s": 0}, "Sn2": {"isomer_shift_mm_per_s": 2.18, "quadrupole_splitting_mm_per_s": -2.0, "Vzz_1e21_V_per_m2": 22.2, "asymmetry": 0.73, "Vzz_axis": "at 87° to its shortest bond (to Rh)"}}, "mean_isomer_shift_mm_per_s": 2.22}, "ground_state": {"method": "r²SCAN", "program": "dft", "energy_above_hull_meV_per_atom": 0, "magnetic_order": "none"}, "notes_on_the_results": {"notes": ["By Löwdin's projections, Sn1's valence shell holds 1.65 s and 2.32 p electrons; Sn2's valence shell holds 1.48 s and 2.60 p electrons, of which the p orbital along the axis of Vzz holds 0.72 electrons, and the two across it 0.94 each on average. These counts move charge from anions to cations, so they compare only between sites with like neighbours, and to about 0.03 electron. In our tests such counts followed large changes of a gradient, but not always those of about 10%. In a few test crystals an s electron was worth about +3.6 mm/s of shift, and a p electron −0.4."]}, "run_times": {"this_property": ["r²SCAN single point with electric field gradients, 2 runs (40 atoms): 19 s (54 k-points) and 22 s (108 k-points) on 16 vCPUs (AMD EPYC).", "r²SCAN single point (40 atoms, 5×5×5 k-mesh): 44 s on 16 vCPUs (AMD EPYC).", "Together these used 23 vCPU-minutes."]}}